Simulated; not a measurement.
{"formula": "Na3MnV2Se6", "space_group": "C2/m", "property": "magnetic ground state among collinear orders", "method": {"name": "r²SCAN", "program": "dft", "known_error": "On metals of V to Ni other than oxides and halides in our tests, it told rightly whether a magnet has a net moment or is an antiferromagnet in 82 of 96, made strong magnets' net moments 14% too large on average, and gave moments to 13 of 22 that have no magnetic order. Its competing phases and elements may have used any of our builds. Put on one zero, their energies agreed within 0.13 meV per atom in nine of ten, but about one magnetic run in fifty ended in another state."}, "notes": ["The moments are spins alone, and a site's is that within a sphere whose radius is about 0.4 of its atom's shortest bond.", "A label such as Se1 counts that element's sites, in the structure's order.", "The polarisation is averaged over about 0.1 eV.", "Without a U, r²SCAN can turn an insulating sulfide or selenide with moments into a metal, as r²SCAN did GaV₄S₈ in our tests, though most such metals had no gap in HSE06 either.", "r²SCAN can give a metal moments that are too large, or that the real one lacks, and can choose the wrong order."], "caution": "Some of these results are doubtful; see the notes after them.", "structure": {"cell": {"a": 6.672, "b": 11.12, "c": 7.137, "beta": 108.03}, "sites": [["Na", "2a", 0, 0, 0], ["Na", "4g", 0, 0.3281, 0], ["Mn", "2d", 0, 0.5, 0.5], ["V", "4h", 0, 0.1533, 0.5], ["Se", "4i", 0.2385, 0, 0.7197], ["Se", "8j", 0.2281, 0.334, 0.6996]], "relaxed_in": "r²SCAN", "starting_structure": "a calculated one from the Alexandria database"}, "values": {"magnetic_order": "ferromagnetic", "kind_of_order_is_decided_in_this_method": true, "net_moment_μB_per_formula_unit": 8.0, "magnetisation_T": 0.37, "site_moments_μB": {"Mn": 3.84, "V": 1.96, "Se1": -0.09, "Se2": -0.09}, "spin_polarisation_at_fermi_level_percent": 100, "whole_band_gap_of_the_insulating_spin_eV": 1.65, "list_of_orders": [{"order": "parallel spins", "energy_meV_per_magnetic_atom": 0}, {"order": "spins opposed in none of the V–V pairs at 3.41 Å, none of the Mn–V pairs at 3.75 Å, none at 3.86 Å and all at 7.09 Å", "energy_meV_per_magnetic_atom": 6.9}, {"order": "spins opposed in none of the V–V pairs at 3.41 Å, none of the Mn–V pairs at 3.75 Å, all at 3.86 Å and none at 7.09 Å", "energy_meV_per_magnetic_atom": 30}, {"order": "Mn opposed to V (spins opposed in none of the V–V pairs at 3.41 Å, all of the Mn–V pairs at 3.75 Å, all at 3.86 Å and all at 7.09 Å)", "energy_meV_per_magnetic_atom": 83}, {"order": "spins opposed in all of the V–V pairs at 3.41 Å, half of the Mn–V pairs at 3.75 Å, all at 3.86 Å and half at 7.09 Å", "energy_meV_per_magnetic_atom": 102}]}, "ground_state": {"method": "r²SCAN", "program": "dft", "energy_above_hull_meV_per_atom": 1}, "notes_on_the_results": {"notes": ["By their coarse meshes of k-points, the list's energies can be several meV off.", "This is the lowest state found from 13 collinear starts. The list's distances and energies, per Mn or V atom, are from rougher runs with fewer k-points, on the structure relaxed from parallel spins. With the two compared states relaxed and with the full k-points, the best other state lies 6.6 meV per Mn or V atom higher. The list leaves out further states, from +33 up.", "It is a half-metal, with its gap in the minority spin."]}}